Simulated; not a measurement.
{"formula": "Ba4ScPu3O12", "space_group": "Im-3m", "property": "band gap", "method": {"name": "HSE06, without phonons or spin–orbit coupling", "program": "dft"}, "notes": ["HSE06 exaggerates a metal's splitting of the spins, and can make a half-metal of one that really has no such gap, or no moments.", "The calculation keeps the crystal's symmetry, so it could miss a gap that needs orbitals or charges to order, or atoms to pair.", "The remaining notes are on the crystal's structure and ground state.", "A partly filled 5f shell has several states in r²SCAN, and a calculation can end in one that is up to 0.1 eV per atom above the lowest, with another gap and another ranking of the magnetic orders.", "r²SCAN can give a metal moments that are too large, or that the real one lacks, and can choose the wrong order."], "caution": "Some of these results are doubtful; see the notes after them.", "values": {"band_gap_eV": 0.0, "gap_of_one_spin_eV": 5.61}, "structure": {"cell": {"a": 8.642}, "sites": [["Ba", "8c", 0.25, 0.25, 0.25], ["Sc", "2a", 0, 0, 0], ["Pu", "6b", 0, 0.5, 0.5], ["O", "12d", 0.25, 0, 0.5], ["O", "12e", 0.2483, 0, 0]], "relaxed_in": "r²SCAN", "starting_structure": "a calculated one from the Alexandria database"}, "ground_state": {"method": "r²SCAN", "program": "dft", "energy_above_hull_meV_per_atom": 37, "band_gap_eV": 0.0, "band_gap_with_spin_orbit_eV": 0.0, "magnetic_order": "ferromagnetic", "kind_of_order_is_decided_in_this_method": false}, "notes_on_the_results": {"notes": ["It is a half-metal in HSE06: the minority spin has a gap of 5.61 eV, with the Fermi level about 2.0 eV above the gap's lower edge.", "In r²SCAN it is a half-metal too.", "The remaining notes are on the crystal's structure and ground state.", "The ground state's moments on plutonium are the spins alone, without the orbital moments that spin–orbit coupling brings. The real moments on plutonium, and their order, may be quite different, or they may vanish.", "The magnetic order is undecided, since the lowest states are too close to rank with confidence.", "A distortion to a lower symmetry strains the crystal by up to 0.2% and shifts atoms by up to 0.01 Å, which is averaged out in the structure that is given.", "The ground state's Fermi level lies about 0.2 eV below a gap of about 0.5 eV, with 1 hole between them for every 20 atoms. r²SCAN puts the filled 5f levels of plutonium too high and the empty ones too low, which can close a gap, and then makes its magnetic order unreliable. Such salts are usually insulators, so the real crystal may well have a gap.", "Spin–orbit coupling takes the ground state's density of states at the Fermi level from 0.17 to 0.22 per eV per atom."], "on_the_method": {"known_error": "In our tests HSE06 and r²SCAN disagreed on which magnets are half-metals, as on Co₂MnSi and Co₂FeSi, and we have no test of one spin's gap against measurement."}}, "run_times": {"this_property": ["HSE06 single point with band energies (20 atoms, 4×4×4 k-mesh, bands at 4 k-points, spin-polarised): 18 min on 16 vCPUs (Intel Xeon).", "HSE06 single point with band energies (20 atoms, 4×4×4 k-mesh, bands at 4 k-points, spin-polarised): 7.4 min on 32 vCPUs (Intel Xeon).", "PBEsol+U single point, 3 runs (20 atoms, 2×2×2 k-mesh, spin-polarised): 10 to 21 s each on 4 vCPUs (Intel Xeon), summing to 45 s.", "PBEsol+U search for the lowest filling of the orbitals (20 atoms, 2×2×2 k-mesh, spin-polarised, light settings): 3.6 min on 4 vCPUs (Intel Xeon).", "Together these used 9.0 vCPU-hours."]}}